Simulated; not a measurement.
{"formula": "FeGe", "space_group": "P2_13", "property": "lattice thermal conductivity", "of": {"temperature_K": 600}, "method": {"name": "the phonons' Boltzmann equation with three-phonon, four-phonon and isotope scattering but none by electrons or spins, and wave-like tunnelling between branches, on forces from r²SCAN", "program": "The DFT code, phono3py 4.13 and FourPhonon 1.3, with our own scripts for the force constants", "known_error": "In our test on six metals, against the lattice's part in published calculations that have the electrons' scattering, three came within 15% and three were about 2 to 4 times too high, and four carbides and nitrides that we checked for their high values were 4 to 9 times too high."}, "notes": ["The conductivity is a mean over directions, for the perfect lattice as it is at 0 K, whether or not that survives to this temperature.", "The force constants were fitted to the forces in 108 randomly displaced supercells, without the long-range forces of Born charges, which need a gap.", "In r²SCAN the crystal has no gap, or one of under 0.1 eV. Heat that electrons carry, which is most of a good metal's, is left out, and so is their scattering of phonons. In our test, InAs, InSb and black phosphorus, whose calculated gaps are under 0.1 eV, came within 13% of their measured conductivities. Cu, TiC and θ-TaN came within 15% of the lattice's part in published calculations that have that scattering, but W was 4 times as high. Al was about 2 to 3.5 times as high as published even without it.", "The strongest bonds set the cubic forces' share, which says little of a loosely held atom.", "The carriers' medians are weighted by the heat that each mode carries, and that of the free path needn't be the product of the other two. These medians follow whichever modes still carry the heat, so more scattering can raise them.", "Branches are counted from the lowest at each wavevector.", "The phonons' mesh has 1,331 wavevectors, and a listed mode's share of the heat is that of all its equivalent wavevectors together. The modes nearest Γ also stand for the longer waves that the mesh misses, so their shares, and those of the lowest frequencies, depend on the mesh.", "Tunnelling between branches is in the conductivity, and is left out of the shares of the heat and of the medians. Tunnelling isn't calculated again for any figure in grains, with one isotope or without four-phonon scattering.", "The grains' walls are taken to scatter every phonon.", "The heat capacity and the diffusivity too are the vibrations' alone.", "The supercells' electrons are smeared by 0.2 eV, which weakens any anomaly that comes from the Fermi surface.", "Wavevectors q are in the reciprocal axes of the conventional cell.", "The remaining notes are on the crystal's structure and ground state.", "A real form can lie above another if it is made at high pressure or temperature. DFT can also misrank two forms, as r²SCAN puts rutile above anatase, and hcp Co above bcc.", "r²SCAN puts the magnetic metals Cr, Fe and Co too low in energy beside many of their compounds, so one that has been made can seem unstable, most of all where that element is among its competing phases.", "r²SCAN can give a metal moments that are too large, or that the real one lacks, and can choose the wrong order."], "caution": "The crystal's structure or ground state is in some doubt; see the notes after the results.", "values": {"conductivity_W_per_m_K": 2.7, "isotopically_pure_conductivity_W_per_m_K": 2.7, "conductivity_in_100_nm_grains_W_per_m_K": 2.2, "lattice_thermal_diffusivity_mm2_per_s": 0.87, "isochoric_heat_capacity_MJ_per_m3_K": 3.09, "heat_carriers": {"median_free_path_nm": 12, "median_speed_km_per_s": 2.7, "median_lifetime_ps": 3.4, "percent_of_heat_capacity_that_carries_half_the_heat": 0.99}, "frequency_below_which_heat_is_carried_cm-1": {"50%": 70, "90%": 148}, "percent_of_heat_by_frequency_cm-1": {"0 to 25": 7, "25 to 50": 29, "50 to 75": 19, "75 to 100": 21, "100 to 125": 10, "125 to 150": 5, "150 to 175": 2, "175 to 200": 1, "200 to 225": 4, "over 225": 2}, "percent_of_heat_by_branch": {"1": 24, "2": 27, "3": 31, "4": 3, "5": 1, "6": 1, "7 to 24": 14}, "modes_that_carry_the_most_heat": [{"branch": 3, "at": "q = (1/11, 1/11, 0)", "equivalent_wavevectors": 12, "frequency_cm-1": 45, "speed_km_per_s": 4.9, "lifetime_ps": 12, "percent_of_heat": 6.5}, {"branch": 3, "at": "q = (1/11, 0, 0)", "equivalent_wavevectors": 6, "frequency_cm-1": 32, "speed_km_per_s": 4.9, "lifetime_ps": 18, "percent_of_heat": 5.7}, {"branch": 2, "at": "q = (1/11, 0, 0)", "equivalent_wavevectors": 6, "frequency_cm-1": 20, "speed_km_per_s": 2.9, "lifetime_ps": 33, "percent_of_heat": 3.8}, {"branch": 1, "at": "q = (1/11, 0, 0)", "equivalent_wavevectors": 6, "frequency_cm-1": 18, "speed_km_per_s": 3.0, "lifetime_ps": 28, "percent_of_heat": 3.3}, {"branch": 2, "at": "q = (1/11, 1/11, 0)", "equivalent_wavevectors": 12, "frequency_cm-1": 27, "speed_km_per_s": 2.8, "lifetime_ps": 16, "percent_of_heat": 2.9}, {"branch": 3, "at": "q = (2/11, 1/11, 1/11)", "equivalent_wavevectors": 24, "frequency_cm-1": 77, "speed_km_per_s": 4.6, "lifetime_ps": 3.6, "percent_of_heat": 2.7}, {"branch": 3, "at": "q = (1/11, 1/11, 1/11)", "equivalent_wavevectors": 8, "frequency_cm-1": 56, "speed_km_per_s": 4.9, "lifetime_ps": 7.9, "percent_of_heat": 2.6}, {"branch": 1, "at": "q = (1/11, 1/11, 0)", "equivalent_wavevectors": 12, "frequency_cm-1": 26, "speed_km_per_s": 2.9, "lifetime_ps": 13, "percent_of_heat": 2.5}], "heat_capacity_weighted_anharmonic_linewidth_percent_of_frequency": 2.8, "cubic_forces_at_classical_thermal_displacements_percent_of_harmonic": 27, "four_phonon_percent_of_heat_carrying_phonons_scattering": 10, "tunnelling_percent_of_conductivity": 10}, "structure": {"cell": {"a": 4.723}, "sites": [["Fe", "4a", 0.1146, 0.1146, 0.1146], ["Ge", "4a", 0.4074, 0.4074, 0.4074]], "relaxed_in": "r²SCAN", "starting_structure": "a measured one from the Crystallography Open Database"}, "ground_state": {"method": "r²SCAN", "program": "dft", "energy_above_hull_meV_per_atom": 164, "magnetic_order": "antiferromagnetic"}, "notes_on_the_results": {"notes": ["The forces are those of its antiferromagnetic order at 0 K. Its spins then have less symmetry than the crystal, so the fit averages the force constants over their domains, and misses the harmonic forces by 13.8%. Heat that the spins carry is left out, and so is their scattering of phonons.", "The conductivity would be 11% higher without four-phonon scattering, and 1% lower in the relaxation-time approximation.", "Our own correction for the longest sound waves, which phono3py's mesh samples poorly, gives 10% of the conductivity.", "A separate calculation of its harmonic spectrum, by frozen waves, found no imaginary mode at its own wavevectors.", "The remaining notes are on the crystal's structure and ground state.", "Another structure of this formula, one from the Materials Project in space group P6/mmm, lies 105 meV per atom below the crystal.", "In its magnetic order, a distortion strains the crystal by up to 1.7% and shifts atoms by up to 0.09 Å, which is averaged out in the structure that is given."]}, "run_times": {"this_property": ["Drawing of randomly displaced supercells: 1 s on 4 vCPUs (Intel Xeon).", "r²SCAN single point, 112 runs (spin-polarised): from 64 s (24 atoms, 48 k-points) to 18 min (40 atoms, 128 k-points) on 16 vCPUs, summing to 6.9 h.", "phono3py and FourPhonon, phonon Boltzmann transport with three-phonon scattering and randomly sampled four-phonon processes, after a fit of force constants to given forces (8 atoms, 1,331 three-phonon q-points): 1.7 min on 16 vCPUs (AMD EPYC).", "Together these used 112 vCPU-hours."]}}